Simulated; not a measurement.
{"fragment": "Ti(cyclo[CCHCHCHCH])Cl3", "formula": "TiC5H4Cl3", "face": "C49-TiSi₂(021)", "about": "Part of a network of reactions for the thermal atomic layer deposition of TiSi2 on itself. The slab was cut from the crystal at rev-vdW-DF2's lattice (a = 3.537, b = 13.585, c = 3.572 Å), and is 8.6 Å thick, with its lowest 56% of atoms held and Si outermost. In rev-vdW-DF2 it had the lowest surface energy, by only 0.1%, of 34 endings of 9 low-index faces that aren't polar, each in its smallest cell, at chemical potentials midway between those of the film's equilibria with its two neighbouring solids. In rev-vdW-DF2's tests of this slab with Cl, CO and an adatom, a finer k-mesh than the energies' moved an energy of adsorption by up to 0.010 eV (0.7%), a wider cell (where the site was the same) by 0.01 eV (0.8%), and more held layers by 0.04 eV (3.3%), where the percentages are of those energies' mean size. By rev-vdW-DF2's static energies this ending would take up more Si even at the film's Si-poor limit, so a lone fragment here binds to a face that would probably be partly covered. The solid TiSi2 of a cycle's reactions is the usual form, against which this one's static energy is -0.015 eV an atom in rev-vdW-DF2. The film is taken to be this form of the crystal, though it may grow in another, or be amorphous.", "method": "Plane-wave PAW DFT. rev-vdW-DF2 made the structures and vibrations, from starts that learned potentials proposed, and r²SCAN+rVV10, optB88-vdW and RPBE are single points on those structures. optB88-vdW is close kin to rev-vdW-DF2, so their agreement shows little, and RPBE has no dispersion, so it binds large fragments too weakly. A star marks what is adsorbed. Each fragment is alone in its cell on a clean face, where a film that grows is crowded and rough. Energies are electronic, with no zero-point energy unless they say so. The slab is Ti30Si60, with its lowest 50 atoms held, in a cell of 1.36 nm² by 27.5 Å, with a dipole correction. Its k-mesh is 2×2 shifted for structures and 3×3 for energies, which are extrapolated from a Gaussian smearing of 0.2 eV. Each energy had a search for lower electronic states. rev-vdW-DF2's also tested for a magnet, and the other methods have spin only where it found one. Free molecules and solids were relaxed in rev-vdW-DF2 too, in cells and meshes of their own, and each method has one cutoff for them and the slab. Atoms count as bonded within 1.22 times the sum of their covalent radii plus 0.1 Å, and hollows of different stacking aren't told apart. Wavenumbers are with the slab held still, so by the reduced mass the stretch of a bond to one of its atoms is too low, by up to about half where that atom is much the lighter.", "search": "The learned potential PET-MAD relaxed 112 starts, which were made by docking it at random sites. It then tried 96 changes to the lowest. Another learned potential relaxed 144 more starts. DFT relaxed 5 of the proposed structures.", "known_errors": ["Against 9 binding energies of H, O and small molecules on Ru, Rh and Ir, derived from measurements, the mean absolute error was 0.33 eV (29% of the mean size) in rev-vdW-DF2, 0.49 (43%) in r²SCAN+rVV10, 0.33 (29%) in optB88-vdW and 0.29 (25%) in RPBE. In rev-vdW-DF2, all of them were too strong. RPBE's error is mostly that of NH₃ and two alkanes, which it binds too weakly or not at all. In rev-vdW-DF2, 7 differences between them of over 0.2 eV (0.61 on average) were 25% off, and 100% had the right sign. So rev-vdW-DF2 missed our pass mark (0.2 eV and 25%, with differences under 50% off and 85% right in sign). Trends between faces are barely tested. No measured case had a halogen, a precursor or a large ligand, or was on Mo or a compound.", "In all 26 whole reactions that were checked against tabulated enthalpies (of metal halides, carbonyls and RuO₄), all four methods put the way from the gaseous precursor to the film too far uphill, by a mean 1.6 to 1.9 eV a molecule (47% to 57% of the mean size). Their spread doesn't show this error, and how it's shared among the steps is unknown.", "A random 75 early fragments were searched again, about three times as hard and from another seed. In rev-vdW-DF2 that found a state over 0.1 eV lower (3% of a mean formation energy) in 6 of them, by at most 0.8 eV. The larger ones among them had had about 50 to 65 starts on PET-MAD, where later ones have 112."], "first_starts_that_became_something_else_on_PET-MAD": {"Ti(cyclo[CCHCHCHCH])Cl2* + Cl*": 31, "Ti(cyclo[CClCHCHCHCH])Cl2*": 2, "Ti(cyclo[CCHCHCHCH])Cl* + 2 Cl*": 1, "Ti(cyclo[CCHCHCHCHCl])Cl2*": 1}, "formation_energy_eV": {"reaction": "Ti(solid) + 5 CH4(g) + 3 HCl(g) → Ti(cyclo[CCHCHCHCH])Cl3* + 9.5 H2(g)", "rev-vdW-DF2": 0.26, "r²SCAN+rVV10": 0.62, "optB88-vdW": -0.08, "RPBE": 2.59, "range": "2.67 eV, 301% of their mean size (0.70 eV without RPBE)", "signs": "differ"}, "in_rev-vdW-DF2": {"bonded": "C to 1 Si", "bonds_to_the_slab_Å": {"C2–Si(s)": [1.9]}, "own_bonds_Å": {"Ti1–C2": 2.37, "Ti1–C3": 2.37, "C2–C3": 1.45, "Ti1–C5": 2.38, "C3–C5": 1.41, "Ti1–C7": 2.38, "C5–C7": 1.42, "Ti1–C9": 2.37, "C2–C9": 1.45, "C7–C9": 1.41, "Ti1–Cl11": 2.22, "Ti1–Cl12": 2.24, "Ti1–Cl13": 2.24}, "bader_charge_e": -0.89, "bader_charges_e": {"Ti1": 1.83, "C2": -0.88, "C3": -0.14, "C5": -0.12, "C7": -0.12, "C9": -0.14, "Cl11": -0.52, "Cl12": -0.56, "Cl13": -0.56}, "work_function_eV": {"clean": 4.95, "with_it": 4.96}, "largest_move_of_a_slab_atom_Å": 0.18, "poses_and_their_eV_above_it_on_the_structures_mesh": [["C to 1 Si", 0.0], ["Ti to 1 Si; C to 1 Si; Cl to 1 Si; Cl to 1 Ti", 0.12], ["Ti to 1 Si; C to 1 Si; Cl to 1 Si and 1 Ti; Cl to 1 Si", 0.13], ["Ti to 2 Si and 1 Ti; C to 1 Si; Cl to 1 Si and 1 Ti; Cl to 2 Ti", 0.22]], "structure_Å": "Ti1 0.00 0.00 3.20; C2 0.81 0.91 1.16; C3 0.22 1.99 1.93; H4 -0.69 2.52 1.66; C5 0.96 2.18 3.11; H6 0.72 2.89 3.90; C7 2.03 1.24 3.12; H8 2.76 1.12 3.91; C9 1.95 0.48 1.94; H10 2.60 -0.35 1.68; Cl11 0.09 0.09 5.41; Cl12 -2.18 0.18 2.73; Cl13 0.45 -2.14 2.72; Si(s) 0.09 0.08 -0.39"}, "run_times": ["a search for a fragment's poses with the learned potential PET-MAD (103 atoms): 1,082 s on 16 vCPUs (AMD EPYC).", "relaxations with a learned potential, and not DFT (103 atoms): 39 s on one shared H100.", "rev-vdW-DF2 relaxation of a slab, 6 runs (90 to 103 atoms): 52 to 1,509 s each on 16 vCPUs (AMD EPYC, Intel Xeon).", "rev-vdW-DF2 single point on a slab, with a search for lower electronic states, 3 runs (90 to 103 atoms): 22 to 421 s each on 16 vCPUs (AMD EPYC).", "r²SCAN+rVV10 single point on a slab, with a search for lower electronic states, 2 runs (90 to 103 atoms): 124 to 337 s each on 16 vCPUs (AMD EPYC, Intel Xeon).", "optB88-vdW single point on a slab, with a search for lower electronic states, 2 runs (90 to 103 atoms): 68 to 182 s each on 16 vCPUs (Intel Xeon).", "RPBE single point on a slab, with a search for lower electronic states, 2 runs (90 to 103 atoms): 38 to 102 s each on 16 vCPUs (AMD EPYC, Intel Xeon).", "rev-vdW-DF2 force constants of an adsorbate by finite differences in the DFT code, 3 runs (103 atoms): 441 to 1,932 s each on 16 vCPUs (AMD EPYC, Intel Xeon)."]}